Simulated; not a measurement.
{"formula": "FeSn2F11", "space_group": "Ibam", "property": "magnetic ground state among collinear orders", "method": {"name": "r²SCAN+U (U = 2.5 eV on Fe)", "program": "dft", "known_error": "On oxides and halides with a U in our tests, it told rightly whether a magnet has a net moment or is an antiferromagnet in 158 of 184, missed measured ordered moments by 0.3 μB on average, and gave an order to 10 of 11 that really have none. Its competing phases and elements may have used one too. Put on one zero, their energies agreed within 0.13 meV per atom in nine of ten, but about one magnetic run in fifty ended in another state."}, "notes": ["The moments are spins alone, and a site's is that within a sphere whose radius is about 0.4 of its atom's shortest bond.", "A label such as F3 counts that element's sites, in the structure's order.", "The values with spin–orbit coupling rest on a further run, with no atom moved and the spins started along c. All the others leave it out.", "In our tests on five chlorides and bromides, the gap in r²SCAN with a U was up to 1.5 eV too narrow. We have tested no fluoride, whose gap may be several eV too narrow."], "caution": "Some of these results are doubtful; see the notes after them.", "values": {"magnetic_order": "antiferromagnetic", "kind_of_order_is_decided_in_this_method": true, "net_moment_μB_per_formula_unit": 0.0, "site_moments_μB": {"Fe": [4.09, -4.09], "F3": [0.09, -0.09]}, "with_spin_orbit": {"sizes_of_spin_moments_μB": {"Fe": 4.09}}, "without_it_on_the_same_k_points": {"sizes_of_spin_moments_μB": {"Fe": 4.1}}, "list_of_orders": [{"order": "the ground state's order (spins opposed in all of the Fe–Fe pairs at 5.01 Å and all at 6.08 Å)", "energy_meV_per_magnetic_atom": -5.3}, {"order": "spins opposed in all of the Fe–Fe pairs at 5.01 Å and half at 6.08 Å", "energy_meV_per_magnetic_atom": -4.3}, {"order": "spins opposed in all of the Fe–Fe pairs at 5.01 Å and none at 6.08 Å", "energy_meV_per_magnetic_atom": -3.3}, {"order": "spins opposed in half of the Fe–Fe pairs at 5.01 Å and half at 6.08 Å", "energy_meV_per_magnetic_atom": -2.7}, {"order": "parallel spins", "energy_meV_per_magnetic_atom": 0}]}, "structure": {"cell": {"a": 7.634, "b": 9.463, "c": 10.013}, "sites": [["Fe", "4a", 0, 0, 0.25], ["Sn", "8j", 0.1278, 0.3105, 0], ["F", "4d", 0.5, 0, 0], ["F", "8j", 0.136, 0.7133, 0], ["F", "16k", 0.0819, 0.143, 0.1303], ["F", "16k", 0.2366, 0.4026, 0.1539]], "relaxed_in": "r²SCAN+U (U = 2.5 eV on Fe)", "starting_structure": "a calculated one from the Alexandria database"}, "ground_state": {"method": "r²SCAN+U", "program": "dft", "energy_above_hull_meV_per_atom": 99}, "notes_on_the_results": {"notes": ["By their coarse meshes of k-points, the list's energies can be several meV off.", "Spins are opposed in all of the Fe–Fe pairs at 5.01 Å and in all at 6.08 Å. The spins form alternating (011) layers, 3.4 Å apart.", "This is the lowest state found from eight collinear starts. The list's distances and energies, per Fe, are from rougher runs with fewer k-points, on the structure relaxed from parallel spins. With the full k-points, and relaxed only where that promised a gain, this state lies 5.3 meV per Fe below parallel spins. Relaxing this order promised next to no gain, so its structure is the one to which the parallel start relaxed. The list leaves out further states, from −2.1 up."]}}